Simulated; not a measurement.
{"formula": "Lu2Pt", "space_group": "Pnma", "property": "optical response and colour of a metal", "method": {"name": "r²SCAN", "program": "dft", "known_error": "In our tests on 21 metals, its reflectance near 633 nm missed the measured one by 4 percentage points in the median, but by 19 to 28 in copper, TiN and AuAl₂, and in an earlier test by 38 in VN."}, "notes": ["The spectrum is that of independent particles, without local fields or spin–orbit coupling. The free electrons' damping isn't calculated, but taken as 0.1 eV. The transitions between bands are smeared by 0.1 eV, and their lifetimes, which would smooth peaks and dips, are left out.", "A reflectance is a flat surface's at normal incidence, and the colour is that of its mirror reflection in daylight. They and ε are means over polarisations. The film is free-standing and has that mean ε, and the sunlight is AM1.5G. The sphere is far smaller than the wavelength, and a value for a range is a mean over photon energy.", "The lowest plasmon is taken as the first energy at which ε₁ rises through zero with an ε₂ under 2, or under 5 if that zero is sharp. The strongest peak of energy loss can lie far higher. Over 8 eV ε₁ often grazes zero, so the plasmon can be many eV wide, and another zero could have counted. Its energy hasn't been tested against measurement."], "structure": {"cell": {"a": 6.954, "b": 4.663, "c": 8.55}, "sites": [["Lu", "4c", 0.0118, 0.25, 0.1687], ["Lu", "4c", 0.1445, 0.25, 0.5781], ["Pt", "4c", 0.2416, 0.25, 0.9035]], "relaxed_in": "r²SCAN", "starting_structure": "a calculated one from the Materials Project"}, "values": {"unscreened_plasma_energy_of_free_electrons_eV": 2.49, "least_unscreened_plasma_energy_over_polarisations_eV": 1.75, "polarisation_of_plasmon_and_onset": "along b", "lowest_plasmon_eV": 13.88, "interband_onset_eV": null, "reflectance_percent": {"450 nm": 45, "550 nm": 50, "633 nm": 49, "650 nm": 48}, "permittivity_at_633_nm": {"ε1": 3.6, "ε2": 18}, "interband_ε2": {"0.5 eV": 73, "0.75 eV": 41, "1 eV": 24, "1.25 eV": 16, "1.5 eV": 14, "2 eV": 18, "3 eV": 8.4, "5 eV": 8.6}, "colour_CIELAB": {"L*": 76, "a*": -3, "b*": 5, "C*": 6}, "sunlight_absorbed_by_an_opaque_piece_percent": 48, "daylight_through_a_10_nm_film_percent": 28, "width_of_hyperbolic_range_eV": 0.0, "absorption_of_a_small_sphere_in_water_um2_per_um3": {"400 to 700 nm": 20, "700 to 1350 nm": 7.8}, "mean_interband_ε2_from_800_to_2500_nm": 30}, "ground_state": {"method": "r²SCAN", "program": "dft", "energy_above_hull_meV_per_atom": 0, "magnetic_order": "none"}, "notes_on_the_results": {"notes": ["The free electrons' plasma energy is 2.49 eV (1.7 along a, 3.1 along b and 2.4 along c). The plasmon is given for light polarised along b, where the crystal conducts best. That polarisation's ε₁ first rises through zero at 1.39 eV, but with an ε₂ of 12 that is too damped to count as a plasmon. The lowest zero that is sharp, or has little loss, is the plasmon at 13.88 eV.", "Up to 8 eV, the mean ε₂ of the transitions between bands has local peaks of 18 at 2.0 eV, 9.1 at 3.8 eV and 10 at 5.3 eV. For light polarised along b, the ε₂ of the transitions between bands is already over 1 at 0.3 eV, the lowest energy that is looked at, so no onset is given. A clear window, in which it stays under 1 just above the plasmon, is looked for only where the plasmon lies under 5 eV.", "At 633 nm, depending on the polarisation, it reflects 49% along a, 51% along b and 47% along c, a contrast of 4 points.", "Between 0.5 and 5 eV, a small sphere of it in water absorbs with its most prominent peak at 3.09 eV, where its cross-section for each volume is 34 μm² per μm³ and ε is 0.66 + 5.2i for the polarisation that absorbs most. The sphere's plasmon needs ε₁ near −3.5 and a small ε₂.", "From 1.98 eV to 2.37 eV, ε₁ is negative for one polarisation and positive for another, and that is the widest of several such stretches. But to count as hyperbolic it has to be larger in size than ε₂ in both, and no such range is 0.05 eV wide. Within that stretch it comes nearest at 2.12 eV, where ε is 3.7 + 20i along a, −2.6 + 14i along b and 3.6 + 17i along c."]}, "run_times": {"this_property": ["r²SCAN single point with independent-particle optics (12 atoms, 224 k-points, 112-point k-mesh for the optics, 276 bands, k·p interpolation between the k-points): 5.9 min on 4 vCPUs (Intel Xeon)."]}}